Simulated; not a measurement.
{"formula": "LaSc5Zn6", "space_group": "Immm", "property": "orbital make-up of the electronic states", "method": {"name": "r²SCAN, with Löwdin's projections of the states", "program": "our DFT code", "known_error": "In our tests on 61 crystals, our DFT code and VASP agreed within 0.05 eV on a centre and 1 point on a share nine times in ten, but another choice of orbitals often changes a share by 10 to 60% of itself, and typically moves a centre by 0.1 eV, or by 0.3 for an early metal's d and 0.7 for a metal's p."}, "notes": ["Our DFT code projects the states on free atoms' orbitals, made orthogonal by Löwdin's method, and our own script averages over energy, so counts and shares are approximate.", "A shell's centre is the mean energy of the middle 80% of its filled states, over all its element's atoms, and its marks are the means around their 10% and 90% points. Its count includes its share of the bonds, so a formally empty shell has one too.", "In our tests against measurement (in arXiv:1505.05245 and arXiv:2007.11150), r²SCAN put the d states of Zn and Cd 1.6 to 3.2 eV too high.", "Energies are from the Fermi level, and states are counted down to −12 eV, or −17 for La 5d, Sc 3d and Zn 3d. A shell may have gaps between its marks, so its centre is a mean and needn't be a level. Weight in a distant band can pull a mark far out, and the centre too.", "Densities of states are of both spins, and are converged to about 5%, except beside narrow peaks and in dips. Those at the Fermi level are averaged over about 0.1 eV, so beside a steep edge they take in its tail.", "The rest of the states lies in shells that aren't named, such as most elements' outer s, or in no orbital, as between the atoms. Most metals' empty p shells aren't projected on, so their neighbours' counts and shares take in part of that weight.", "The d shells of La and Sc are wide enough to take in part of the neighbours' states, so their weight in the filled states and at the Fermi level can be too high.", "The f shell of La is empty in the free atom, so its count is mixed in from other states, and its weight in the filled states and at the Fermi level depends much on the projection."], "caution": "The crystal's structure or ground state is in some doubt; see the notes after the results.", "structure": {"cell": {"a": 4.807, "b": 6.848, "c": 14.421}, "sites": [["La", "2a", 0, 0, 0], ["Sc", "2d", 0.5, 0, 0.5], ["Sc", "4i", 0, 0, 0.3295], ["Sc", "4j", 0.5, 0, 0.1608], ["Zn", "4h", 0, 0.2136, 0.5], ["Zn", "8l", 0, 0.2717, 0.1752]], "relaxed_in": "r²SCAN", "starting_structure": "a calculated one from the Alexandria database"}, "values": {"filled_shells": {"La 5d": {"electrons_per_atom": 3.3, "centre_eV": -1.75, "lower_mark_eV": -4.8, "upper_mark_eV": -0.2}, "La 4f": {"electrons_per_atom": 0.2, "centre_eV": -1.08, "lower_mark_eV": -4.3, "upper_mark_eV": -0.2}, "Sc 3d": {"electrons_per_atom": 2.1, "centre_eV": -1.49, "lower_mark_eV": -4.6, "upper_mark_eV": -0.2}, "Zn 3d": {"electrons_per_atom": 9.9, "centre_eV": -7.22, "lower_mark_eV": -7.4, "upper_mark_eV": -7.0}}, "states_at_the_fermi_level_per_eV_per_atom": 0.87, "mean_states_per_eV_per_atom_in_ranges_from_the_fermi_level": {"−1.5 to 0 eV": 0.7, "−0.3 to 0 eV": 0.83, "0 to 0.3 eV": 0.83, "0 to 1.5 eV": 0.89}, "shares_at_the_fermi_level_percent": {"Sc 3d": 63, "La 5d": 15, "Zn 3d": 1, "La 4f": 1, "the rest": 20}, "states_at_the_fermi_level_per_eV_per_atom_of_its_element": {"La 5d": 1.55, "La 4f": 0.11, "Sc 3d": 1.31, "Zn 3d": 0.021}}, "ground_state": {"method": "r²SCAN", "program": "our DFT code", "energy_above_hull_meV_per_atom": 52, "magnetic_order": "ferromagnetic", "kind_of_order_is_decided_in_this_method": false}, "notes_on_the_results": {"notes": ["Within 1.5 eV of the Fermi level the density of states, per eV and atom and averaged over about 0.1 eV, is highest (1.49) at +1.35 eV. Within 1.5 eV of the Fermi level it is lowest (0.40) at +0.70 eV.", "The remaining notes are on the crystal's structure and ground state.", "The magnetic order is undecided, since the lowest states are too close to rank with confidence. DFT often gives a metal weak moments that the real one lacks, so this one's may not be real."]}, "run_times": {"this_property": ["Our DFT code, r²SCAN single point with density of states (12 atoms, 8×8×8 k-mesh, 15×15×15 k-mesh for the density of states, spin-polarised): 2.6 min on 16 vCPUs (AMD EPYC)."]}}